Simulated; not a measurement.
{"series": "Reduction of Ti(IV) with 1 × L, at a net charge of 0, to Ti(III), with a proton for each electron", "what_changes": "the ligand L", "about": "These values are gathered from the members' own records, and the series may have further members that aren't given here. A pair of members is compared in the methods that have both. The methods disagree on it if two put it in opposite orders, each by more than any stated margin, and it's otherwise too close to tell if one is within that margin. Signs are counted likewise. A percentage is null where the mean size is within the margin. Agreement between methods doesn't show that they're right.", "quantities": [{"quantity": "standard potential against the hydrogen electrode, in V, with 12 outer waters", "methods_and_checks": ["Single points in def2-TZVPD and SMD water, with any CCSD(T) in a local approximation (DLPNO) and near its basis limit, on B3LYP-D4's structures and vibrations of the lowest forms that a learned potential proposed, at 25 °C. Any CCSD(T) has ωB97M-V's outer waters. All methods share their arrangements, which scatter by about 6 kJ/mol a solute, so small differences between members may be chance. Against 76 potentials that were measured, or follow from measured constants, ωB97M-V's values with 12 outer waters were 0.20 V off on average (34% of their mean size), with a mean error of +0.12. The other methods' average misses were: PBE0-D3(BJ) 0.19, r²SCAN-D4 0.31, CCSD(T) 0.08 (on 12). Between like-charged cases that differ only in the ion or the ligand, the 104 changes were off by 35% of their measured mean size, and 96% of the 83 of 0.2 V or more had the right sign. Within one oxidation state, the 46 changes were off by 14% of their measured mean size, and 100% of the 35 of 0.2 V or more had the right sign. The check of ωB97M-V, whose marks were 0.3 V, 50% and 85%, was passed."], "members": [{"member": "chloride", "note": "[TiCl(OH)₃(H₂O)₂] + H⁺ + e⁻ ⇌ [TiCl(OH)₂(H₂O)₃].", "ωB97M-V": 0.09, "PBE0-D3(BJ)": -0.1, "r²SCAN-D4": -0.58}, {"member": "fluoride", "note": "[TiF(OH)₃(H₂O)₂] + H⁺ + e⁻ ⇌ [TiF(OH)₂(H₂O)₃].", "ωB97M-V": 0.05, "PBE0-D3(BJ)": -0.1, "r²SCAN-D4": -0.68}], "agreement": {"margin": 0.05, "all methods": {"on_each_member's_sign": {"agree": 0, "disagree": 1, "too_close_to_tell": 1}, "on_each_pair's_order": {"agree": 0, "disagree": 0, "too_close_to_tell": 1}}, "PBE0-D3(BJ) against ωB97M-V": {"on_each_member's_sign": {"agree": 0, "disagree": 1, "too_close_to_tell": 1}, "on_each_pair's_order": {"agree": 0, "disagree": 0, "too_close_to_tell": 1}, "mean_difference": -0.17, "mean_absolute_difference_as_percent_of_the_mean_size": 242.9, "mean_absolute_difference_in_changes_between_members_as_percent_of_their_mean_size": null}, "r²SCAN-D4 against ωB97M-V": {"on_each_member's_sign": {"agree": 0, "disagree": 1, "too_close_to_tell": 1}, "on_each_pair's_order": {"agree": 0, "disagree": 0, "too_close_to_tell": 1}, "mean_difference": -0.7, "mean_absolute_difference_as_percent_of_the_mean_size": 1000.0, "mean_absolute_difference_in_changes_between_members_as_percent_of_their_mean_size": null}}}, {"quantity": "standard potential against the hydrogen electrode, in V, with no outer waters", "methods_and_checks": ["Single points in def2-TZVPD and SMD water, with any CCSD(T) in a local approximation (DLPNO) and near its basis limit, on B3LYP-D4's structures and vibrations of the lowest forms that a learned potential proposed, at 25 °C. Each species' form was chosen by ωB97M-V, allowing for outer waters, and so needn't be its lowest without them, or in another method. Against 76 potentials that were measured, or follow from measured constants, ωB97M-V's values with no outer waters were 0.47 V off on average (83% of their mean size), with a mean error of +0.43. The other methods' average misses were: PBE0-D3(BJ) 0.36, r²SCAN-D4 0.27, LC-ωPBE-D3(BJ) 0.44, CCSD(T) 0.29 (on 12). Between like-charged cases that differ only in the ion or the ligand, the 104 changes were off by 29% of their measured mean size, and 99% of the 83 of 0.2 V or more had the right sign. Within one oxidation state, the 46 changes were off by 18% of their measured mean size, and 100% of the 35 of 0.2 V or more had the right sign. The check of ωB97M-V, whose marks were 0.3 V, 50% and 85%, was missed."], "members": [{"member": "chloride", "note": "[TiCl(OH)₃(H₂O)₂] + H⁺ + e⁻ ⇌ [TiCl(OH)₂(H₂O)₃].", "ωB97M-V": -0.1, "PBE0-D3(BJ)": -0.28, "r²SCAN-D4": -0.79, "LC-ωPBE-D3(BJ)": -0.02}, {"member": "fluoride", "note": "[TiF(OH)₃(H₂O)₂] + H⁺ + e⁻ ⇌ [TiF(OH)₂(H₂O)₃].", "ωB97M-V": -0.28, "PBE0-D3(BJ)": -0.45, "r²SCAN-D4": -0.96, "LC-ωPBE-D3(BJ)": -0.2}], "agreement": {"margin": 0.05, "all methods": {"on_each_member's_sign": {"agree": 1, "disagree": 0, "too_close_to_tell": 1}, "on_each_pair's_order": {"agree": 1, "disagree": 0}}, "PBE0-D3(BJ) against ωB97M-V": {"on_each_member's_sign": {"agree": 2, "disagree": 0}, "on_each_pair's_order": {"agree": 1, "disagree": 0}, "mean_difference": -0.175, "mean_absolute_difference_as_percent_of_the_mean_size": 92.1, "mean_absolute_difference_in_changes_between_members_as_percent_of_their_mean_size": 5.6}, "r²SCAN-D4 against ωB97M-V": {"on_each_member's_sign": {"agree": 2, "disagree": 0}, "on_each_pair's_order": {"agree": 1, "disagree": 0}, "mean_difference": -0.685, "mean_absolute_difference_as_percent_of_the_mean_size": 360.5, "mean_absolute_difference_in_changes_between_members_as_percent_of_their_mean_size": 5.6}, "LC-ωPBE-D3(BJ) against ωB97M-V": {"on_each_member's_sign": {"agree": 1, "disagree": 0, "too_close_to_tell": 1}, "on_each_pair's_order": {"agree": 1, "disagree": 0}, "mean_difference": 0.08, "mean_absolute_difference_as_percent_of_the_mean_size": 42.1, "mean_absolute_difference_in_changes_between_members_as_percent_of_their_mean_size": 0.0}}}]}